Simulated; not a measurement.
{"formula": "Hg2Tl7", "space_group": "P-3m1", "property": "orbital make-up of the electronic states", "method": {"name": "r²SCAN, with Löwdin's projections of the states", "program": "our DFT code", "known_error": "In our tests on 61 crystals, our DFT code and VASP agreed within 0.05 eV on a centre and 1 point on a share nine times in ten, but another choice of orbitals often changes a share by 10 to 60% of itself, and typically moves a centre by 0.1 eV, or by 0.3 for an early metal's d and 0.7 for a metal's p."}, "notes": ["Our DFT code projects the states on free atoms' orbitals, made orthogonal by Löwdin's method, and our own script averages over energy, so counts and shares are approximate.", "A shell's centre is the mean energy of the middle 80% of its filled states, over all its element's atoms, and its marks are the means around their 10% and 90% points. Its count includes its share of the bonds, so a formally empty shell has one too.", "Energies are from the Fermi level, and states are counted down to −17 eV. A shell may have gaps between its marks, so its centre is a mean and needn't be a level. Weight in a distant band can pull a mark far out, and the centre too.", "Densities of states are of both spins, and are converged to about 5%, except beside narrow peaks and in dips. Those at the Fermi level are averaged over about 0.1 eV, so beside a steep edge they take in its tail.", "The rest of the states lies in shells that aren't named, such as most elements' outer s, or in no orbital, as between the atoms. Most metals' empty p shells aren't projected on, so their neighbours' counts and shares take in part of that weight.", "These states are calculated without spin–orbit coupling, which would split Hg 5d and Tl 6p."], "structure": {"cell": {"a": 5.515, "c": 10.035}, "sites": [["Hg", "2d", "1/3", "2/3", 0.164], ["Tl", "1a", 0, 0, 0], ["Tl", "2c", 0, 0, 0.3318], ["Tl", "2d", "1/3", "2/3", 0.4838], ["Tl", "2d", "1/3", "2/3", 0.8356]], "relaxed_in": "r²SCAN", "starting_structure": "a calculated one from the Alexandria database"}, "values": {"filled_shells": {"Hg 5d": {"electrons_per_atom": 9.9, "centre_eV": -7.28, "lower_mark_eV": -7.6, "upper_mark_eV": -6.8}, "Tl 6s": {"electrons_per_atom": 1.6, "centre_eV": -5.77, "lower_mark_eV": -8.6, "upper_mark_eV": -2.7}, "Tl 6p": {"electrons_per_atom": 1.6, "centre_eV": -3.21, "lower_mark_eV": -8.2, "upper_mark_eV": -0.3}}, "states_at_the_fermi_level_per_eV_per_atom": 0.39, "mean_states_per_eV_per_atom_in_ranges_from_the_fermi_level": {"−1.5 to 0 eV": 0.45, "−0.3 to 0 eV": 0.43, "0 to 0.3 eV": 0.41, "0 to 1.5 eV": 0.46}, "shares_at_the_fermi_level_percent": {"Tl 6p": 76, "Tl 6s": 14, "Hg 5d": 1, "the rest": 9}, "states_at_the_fermi_level_per_eV_per_atom_of_its_element": {"Hg 5d": 0.014, "Tl 6s": 0.072, "Tl 6p": 0.38}}, "ground_state": {"method": "r²SCAN", "program": "our DFT code", "energy_above_hull_meV_per_atom": 6, "magnetic_order": "none"}, "notes_on_the_results": {"notes": ["Within 1.5 eV of the Fermi level the density of states, per eV and atom and averaged over about 0.1 eV, is highest (0.63) at −0.45 eV. Within 1.5 eV of the Fermi level it is lowest (0.32) at the lower end of that range."]}, "run_times": {"this_property": ["Our DFT code, r²SCAN single point with density of states (9 atoms, 256 k-points, 1,372-point k-mesh for the density of states): 9 s on 16 vCPUs (AMD EPYC)."]}}